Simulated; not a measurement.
{"formula": "Na2SrLaF8", "space_group": "I-4m2", "property": "orbital make-up of the electronic states", "method": {"name": "r²SCAN, with Löwdin's projections of the states", "program": "our DFT code", "known_error": "In our tests on 61 crystals, our DFT code and VASP agreed within 0.05 eV on a centre and 1 point on a share nine times in ten, but another choice of orbitals often changes a share by 10 to 60% of itself, and typically moves a centre by 0.1 eV, or by 0.3 for an early metal's d and 0.7 for a metal's p."}, "notes": ["Our DFT code projects the states on free atoms' orbitals, made orthogonal by Löwdin's method, and our own script averages over energy, so counts and shares are approximate.", "A shell's centre is the mean energy of the middle 80% of its filled states, over all its element's atoms, and its marks are the means around their 10% and 90% points. Its count includes its share of the bonds, so a formally empty shell has one too.", "What a shell has below the lowest energy that is counted, as in the 2s bands of N, O and F, is left out, so its count can be short.", "Energies are from the Fermi level, and states are counted down to −12 eV. A shell may have gaps between its marks, so its centre is a mean and needn't be a level. Weight in a distant band can pull a mark far out, and the centre too.", "Densities of states are of both spins, and are converged to about 5%, except beside narrow peaks and in dips. Those at the Fermi level are averaged over about 0.1 eV, so beside a steep edge they take in its tail.", "The rest of the states lies in shells that aren't named, such as most elements' outer s, or in no orbital, as between the atoms. Most metals' empty p shells aren't projected on, so their neighbours' counts and shares take in part of that weight.", "The empty d shell of Sr is projected on for the shares, and not for the counts.", "The d shells of Sr and La are wide enough to take in part of the neighbours' states, so their weight in the filled states and at the Fermi level can be too high.", "The f shell of La is empty in the free atom, so its count is mixed in from other states, and its weight in the filled states and at the Fermi level depends much on the projection.", "The remaining notes are on the crystal's structure and ground state.", "r²SCAN can give a metal moments that are too large, or that the real one lacks, and can choose the wrong order."], "caution": "The crystal's structure or ground state is in some doubt; see the notes after the results.", "structure": {"cell": {"a": 5.596, "c": 11.547}, "sites": [["Na", "2a", 0, 0, 0], ["Na", "2c", 0, 0.5, 0.25], ["Sr", "2b", 0, 0, 0.5], ["La", "2d", 0, 0.5, 0.75], ["F", "16j", 0.2455, 0.251, 0.8725]], "relaxed_in": "r²SCAN", "starting_structure": "a calculated one from the Alexandria database"}, "values": {"filled_shells": {"La 5d": {"electrons_per_atom": 0.9, "centre_eV": -1.77, "lower_mark_eV": -2.2, "upper_mark_eV": -1.1}, "La 4f": {"electrons_per_atom": 0.2, "centre_eV": -0.92, "lower_mark_eV": -1.7, "upper_mark_eV": -0.3}, "F 2p": {"electrons_per_atom": 5.6, "centre_eV": -1.03, "lower_mark_eV": -1.9, "upper_mark_eV": -0.3}}, "states_at_the_fermi_level_per_eV_per_atom": 0.73, "mean_states_per_eV_per_atom_in_ranges_from_the_fermi_level": {"−1.5 to 0 eV": 1.86, "−0.3 to 0 eV": 1.44, "0 to 0.3 eV": 0.28, "0 to 1.5 eV": 0.055}, "shares_at_the_fermi_level_percent": {"F 2p": 98, "the rest": 1}, "states_at_the_fermi_level_per_eV_per_atom_of_its_element": {"Sr 4d": 0.019, "La 5d": 0.01, "La 4f": 0.027, "F 2p": 1.08}}, "ground_state": {"method": "r²SCAN", "program": "our DFT code", "energy_above_hull_meV_per_atom": 94, "magnetic_order": "ferromagnetic", "kind_of_order_is_decided_in_this_method": false}, "notes_on_the_results": {"notes": ["Within 1.5 eV of the Fermi level the density of states, per eV and atom and averaged over about 0.1 eV, is highest (2.45) at −0.50 eV. It stays above half of that from −2.03 to −0.08 eV, which reaches beyond those 1.5 eV. Within 1.5 eV of the Fermi level it is lowest (0.000) at the upper end of that range.", "The remaining notes are on the crystal's structure and ground state.", "The magnetic order is undecided, since a rougher run with opposed spins, which are slight within the atomic spheres, ended near or below parallel spins and wasn't followed up.", "The ground state's Fermi level lies about 0.2 eV below a gap of about 7.4 eV, with 1 hole between them for every 12 atoms. The crystal's carriers and moments are those of holes in its anions' p bands. A functional without exact exchange spreads such holes too far, and so can a hybrid on the same symmetric structure. A real crystal would probably trap them, on single anions or in bonds between two, and not be a magnetic metal."]}, "run_times": {"this_property": ["Our DFT code, r²SCAN single point with density of states, 2 runs (12 atoms, 7×7×7 k-mesh, 13×13×13 k-mesh for the density of states, spin-polarised): 87 s to 2.1 min each on 16 vCPUs (Intel Xeon).", "Of these, the runs added for the analysis of the shells (methods run: r²SCAN) used 23 vCPU-minutes.", "Of these, the runs added for the analysis of the Fermi level (methods run: r²SCAN) used 34 vCPU-minutes.", "A calculation may also rest on runs that weren't added for it."]}}